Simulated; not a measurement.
{"formula": "KBaAsO4", "space_group": "Pnma", "property": "band gap", "method": {"name": "HSE06, without phonons or spin–orbit coupling, but for the values that name the coupling", "program": "dft"}, "structure": {"cell": {"a": 7.787, "b": 5.875, "c": 10.334}, "sites": [["K", "4c", 0.1635, 0.25, 0.0796], ["Ba", "4c", 0.4947, 0.25, 0.8021], ["As", "4c", 0.229, 0.25, 0.4184], ["O", "4c", 0.0116, 0.25, 0.4224], ["O", "4c", 0.3087, 0.25, 0.5716], ["O", "8d", 0.2022, 0.5131, 0.8413]], "relaxed_in": "r²SCAN", "starting_structure": "a calculated one from the Materials Project"}, "values": {"band_gap_eV": 6.03, "gap_type": "direct", "valence_top_at": "Γ", "conduction_bottom_at": "Γ", "least_direct_gap_eV": 6.03, "band_gap_with_spin_orbit_eV": 6.03}, "ground_state": {"method": "r²SCAN", "program": "dft", "energy_above_hull_meV_per_atom": 0, "band_gap_eV": 4.95, "magnetic_order": "none"}, "notes_on_the_results": {"notes": ["Spin–orbit coupling doesn't change the gap in r²SCAN on this structure, and so is taken not to change HSE06's."], "on_the_method": {"known_error": "In our tests on 19 crystals other than halides to which it gave over 6 eV, HSE06 missed the measured gap, mostly an edge of absorption, by 0.65 eV on average, and was usually too narrow."}}, "run_times": {"this_property": ["HSE06 single point with band energies (28 atoms, 18 k-points, bands at 7 k-points): 64 s on 16 vCPUs (AMD EPYC).", "r²SCAN+SOC single point with band energies (28 atoms, 24 k-points, with a search for the band edges over many further k-points): 38 s on 16 vCPUs (AMD EPYC).", "Together these used 27 vCPU-minutes.", "Of these, the runs added for a study of the band edges with spin–orbit coupling (methods run: r²SCAN+SOC) used 10 vCPU-minutes.", "A calculation may also rest on runs that weren't added for it."]}}